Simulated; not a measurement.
{"formula": "CeAgMnF6", "space_group": "P-31c", "property": "magnetic ground state among collinear orders", "method": {"name": "r²SCAN+U (U = 1 eV on Ce and 1.7 eV on Mn)", "program": "dft", "known_error": "On oxides and halides with a U in our tests, it told rightly whether a magnet has a net moment or is an antiferromagnet in 158 of 184, missed measured ordered moments by 0.3 μB on average, and gave an order to 10 of 11 that really have none."}, "notes": ["The moments are spins alone, and a site's is that within a sphere whose radius is about 0.4 of its atom's shortest bond.", "The electrons with a U may settle in several states, and this is the lowest that a search found in this cell. The moment on Ce is the spin alone, without the orbital moment, which opposes the spin and is usually larger.", "In our tests on five chlorides and bromides, the gap in r²SCAN with a U was up to 1.5 eV too narrow. We have tested no fluoride, whose gap may be several eV too narrow."], "caution": "Some of these results are doubtful; see the notes after them.", "structure": {"cell": {"a": 6.061, "c": 8.954}, "sites": [["Ag", "2b", 0, 0, 0], ["Ce", "2c", "1/3", "2/3", 0.25], ["Mn", "2d", "2/3", "1/3", 0.25], ["F", "12i", 0.0244, 0.3713, 0.6303]], "relaxed_in": "r²SCAN+U (U = 1 eV on Ce and 1.7 eV on Mn)", "starting_structure": "a calculated one from the Alexandria database"}, "values": {"magnetic_order": "ferromagnetic", "kind_of_order_is_decided_in_this_method": false, "net_moment_μB_per_formula_unit": 6.0, "magnetisation_T": 0.49, "site_moments_μB": {"Ce": 0.94, "Mn": 4.27}, "list_of_orders": [{"order": "spins opposed in all of the Mn–Mn pairs at 5.68 Å, none at 6.06 Å and all of the Ce–Ce pairs at 5.68 Å", "energy_meV_per_magnetic_atom": 0.0}, {"order": "spins opposed in half of the Mn–Mn pairs at 5.68 Å, none at 6.06 Å and half of the Ce–Ce pairs at 5.68 Å", "energy_meV_per_magnetic_atom": 0.0}, {"order": "parallel spins", "energy_meV_per_magnetic_atom": 0}, {"order": "Ce opposed to Mn", "energy_meV_per_magnetic_atom": 0.6}]}, "ground_state": {"method": "r²SCAN+U", "program": "dft", "energy_above_hull_meV_per_atom": 151}, "notes_on_the_results": {"notes": ["By their coarse meshes of k-points, the list's energies can be several meV off.", "The lowest orders that were compared lie within 1 meV per magnetic atom of each other, so in this method the crystal would order only below about 10 K, if at all, unless other pairs of spins couple more strongly.", "The magnetic order is undecided, since the lowest states are too close to rank with confidence. One of them has opposed spins and no net moment, and the values are for another.", "This is the lowest state found from 19 collinear starts. The list's distances and energies, per Ce or Mn atom, are from rougher runs with fewer k-points, on the structure relaxed from parallel spins. With the full k-points, and relaxed only where that promised a gain, the best other state lies within 0.1 meV per Ce or Mn atom of it. The gap depends on the order: in r²SCAN+U and on the same k-points, another state, with opposed spins and no net moment, has a gap that is 0.13 eV wider. The list leaves out further states, from +0.1 up."]}}